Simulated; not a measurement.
{"formula": "CeGdCu2O2Te2", "space_group": "P4mm", "property": "effective masses", "method": {"name": "r²SCAN without spin–orbit coupling or phonons, as the bare bands' conductivity masses, averaged over each edge's carriers at 300 K", "program": "The DFT code and BoltzTraP2 26.3.1"}, "notes": ["A carrier's mass is the harmonic mean over directions.", "The distance to the next band is the least at one k-point, among the states within 0.1 eV of the edge.", "The masses are averaged over magnetic domains.", "Spin–orbit coupling on its heavy atoms can change the masses markedly.", "The moments are held in their order, which a real crystal may have lost at 300 K. Another order, even of nearly the same energy, can halve or double a heavy mass.", "Values are capped at 50 mₑ. A heavier mass is only rough, and the interpolation's noise can make it far too light.", "The remaining notes are on the crystal's structure and ground state.", "r²SCAN leaves the 4f electron of trivalent Ce at the Fermi level, which can make an insulator a metal. A partly filled 4f shell has several states in r²SCAN, and a calculation can end in one that is up to 0.1 eV per atom above the lowest.", "Beside the open 4f shell of trivalent Ce, Eu or Yb, the gap in r²SCAN usually opens at the 4f levels, and was 4 to 8 times too narrow in our tests on five oxides.", "r²SCAN can choose the wrong magnetic order, or give one to a crystal that really has none."], "caution": "Some of these results are doubtful; see the notes after them.", "structure": {"cell": {"a": 4.078, "c": 9.375}, "sites": [["Ce", "1a", 0, 0, 0], ["Gd", "1b", 0.5, 0.5, 0.2427], ["Cu", "2c", 0.5, 0, 0.6217], ["O", "2c", 0.5, 0, 0.1279], ["Te", "1a", 0, 0, 0.4414], ["Te", "1b", 0.5, 0.5, 0.8006]], "relaxed_in": "r²SCAN", "starting_structure": "a calculated one from the Open Quantum Materials Database"}, "values": {"electron_mass_mₑ": 1.7, "electron_masses_by_direction_mₑ": {"in the ab plane": 1.2, "along c": "over 50"}, "electron_density_of_states_mass_mₑ": 2.6, "effective_density_of_conduction_states_at_300_K_per_cm3": 1e+20, "distance_to_the_next_conduction_band_of_its_spin_eV": 0.23, "hole_mass_mₑ": "over 50", "hole_masses_by_direction_mₑ": {"in the ab plane": "over 50", "along c": "over 50"}, "hole_density_of_states_mass_mₑ": 27, "effective_density_of_valence_states_at_300_K_per_cm3": 3.5e+21, "distance_to_the_next_valence_band_of_its_spin_eV": 0.44}, "ground_state": {"method": "r²SCAN", "program": "dft", "energy_above_hull_meV_per_atom": 29, "magnetic_order": "antiferromagnetic"}, "notes_on_the_results": {"notes": ["Electrons: 1.17 mₑ in the ab plane and 240 along c, with a harmonic mean of 1.75. Their density-of-states mass, with all bands and valleys, is 2.55 mₑ. At the edge's own wavevector, the next band of its spin lies 0.35 eV higher. Among the states within 0.1 eV of the edge, that vertical distance falls to about 0.23 eV.", "Holes: 120 mₑ in the ab plane and 97 along c, with a harmonic mean of 110. Their density-of-states mass, with all bands and valleys, is 27.1 mₑ. At the edge's own wavevector, the next band of its spin lies 1.63 eV lower. Among the states within 0.1 eV of the edge, that vertical distance falls to about 0.44 eV.", "HSE06 puts a band edge in another valley, so the masses may differ from these.", "The gap of these bands, 0.67 eV, is well under HSE06's, 2.17, so their edges may be other states than the real ones, or have other shapes.", "The conduction band may be cerium's 4f, which r²SCAN misplaces.", "The magnetic cell is twice as large as the crystal's primitive cell. That folds the bands, so the next band can be the same one, brought from another wavevector.", "The remaining notes are on the crystal's structure and ground state.", "In its magnetic order, a distortion shifts atoms by up to 0.02 Å, which is averaged out in the structure that is given."], "on_the_method": {"known_error": "We have no test on magnets or on bands as narrow as its holes', whose masses depend strongly on the functional, and whose real carriers often hop as small polarons."}}, "run_times": {"this_property": ["r²SCAN single point with band energies, 5 runs (16 atoms, 126 k-points, spin-polarised): from 8.9 min (bands at 153 k-points) to 16 min (bands at 320 k-points) on 16 vCPUs, summing to 62 min.", "BoltzTraP2, band interpolation and Boltzmann transport (16 atoms, 14 bands, 352 irreducible k-points): 5 s on 4 vCPUs (AMD EPYC).", "Together these used 17 vCPU-hours."]}}